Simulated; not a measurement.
{"formula": "Y2Ni2Pt", "space_group": "Immm", "property": "Bader charges", "method": {"name": "r²SCAN, with Bader's analysis of the density", "program": "our DFT code", "known_error": "In our tests on over 100 crystals, our DFT code's and VASP's mean charges of an element differed by 0.01 e in the median, and by about 0.3 e at most, in perchlorates, where our DFT code's match a calculation with all the electrons."}, "notes": ["A Bader charge is not an oxidation state: in a salt it's usually smaller, and in an alloy it also counts how the atoms share the space.", "Our own script averages the atoms' charges, and gives any maximum of the density on a bond between two like atoms of a non-metal or metalloid to those atoms.", "Electrons between the atoms, as in an electride, count as an atom's unless the density has a maximum there.", "The values leave out spin–orbit coupling."], "structure": {"cell": {"a": 4.354, "b": 5.147, "c": 8.09}, "sites": [["Y", "4i", 0, 0, 0.2964], ["Ni", "4g", 0, 0.2699, 0], ["Pt", "2b", 0, 0.5, 0.5]], "relaxed_in": "r²SCAN", "starting_structure": "a calculated one from the Alexandria database"}, "values": {"mean_charges_e": {"Y": 1.62, "Ni": -0.79, "Pt": -1.67}, "mean_basin_volumes_Å3": {"Y": 15.2, "Ni": 17.0, "Pt": 26.2}}, "ground_state": {"method": "r²SCAN", "program": "our DFT code", "energy_above_hull_meV_per_atom": 83, "magnetic_order": "none"}, "run_times": {"this_property": ["Our DFT code, r²SCAN single point with Bader charges (5 atoms, 960 k-points): 23 s on 4 vCPUs (AMD EPYC)."]}}